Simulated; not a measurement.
{"formula": "Cu2O", "space_group": "Pn-3m", "property": "a dopant's or impurity's charge states, levels and formation energy", "of": {"defect": "interstitial C"}, "series": ["Guests between the atoms in Cu2O (Pn-3m)", "C between the atoms in different crystals"], "results": {"r²SCAN": {"method": {"name": "r²SCAN supercell at one k-point, searched from several starting structures in PBEsol, with more supplied afterwards, corrected for its size, and set against HSE06's band edges, with the energies of the states that are stable or nearly so from a larger supercell of 120 atoms", "program": "VASP 6.6.1 for the supercells and the alignment of the band edges, and our DFT code for the host's permittivities, gap in HSE06 and competing phases, with our own scripts for the search, the relaxations and the size correction", "known_error": "As it's run here, against 10 measured levels of interstitials (all in Si or Ge), this method was 0.08 eV off on average, or 7% of the gap (18% at worst), where guessing mid-gap is 27% off. Any that it didn't find in the gap (2) count as at its edge. That passed our mark. The tests of the method as it's run here weren't blind: the calculation, and our rules for which values count, were refined after results on those cases had been seen, though nothing was fitted to them. Formation energies were checked only for 8 interstitial 3d metals in Si, and were 0.43 eV (16%) from measured ones on average, and mostly too low.", "formation_energies": "They are VASP's, all raised by 0.05 eV, which is our DFT code's difference from it on single points at a charge of 0, each with its own elements. That is because VASP's PAW files here are lighter."}, "values": {"host_band_gap_in_HSE06_eV": 2.03, "stable_charges": [0, -1], "further_charges_may_be_stable": true, "transition_levels": [{"charges": "0/-1", "above_valence_band_eV": 2.02, "below_conduction_band_eV": 0.01}], "formation_energy_with_fermi_level_at_valence_band_top_eV": {"0": 2.47, "-1": 4.49, "-2": 6.66}, "formation_energy_with_fermi_level_in_mid_gap_eV": 2.47, "growth_for_these_energies": {"chemical_potentials_from_elements_at_0_K_eV": {"C": 0.0}}, "unpaired_electrons": {"0": 0, "-1": 1}}, "bader_charges": {"method": "Bader's partition of r²SCAN's density in our DFT code, on VASP's structures and spins, in units of e. They are usually much smaller than formal charges.", "by_the_cell's_charge": {"+2": {"guest": 0.38, "nearest_neighbours": [{"element": "O", "count": 1, "mean_charge": -1.14, "in_the_perfect_crystal": -1.15}]}, "0": {"guest": 1.2, "nearest_neighbours": [{"element": "O", "count": 2, "mean_charge": -1.22, "in_the_perfect_crystal": -1.15}]}, "−1": {"guest": 0.07, "nearest_neighbours": [{"element": "O", "count": 1, "mean_charge": -1.18, "in_the_perfect_crystal": -1.15}]}}}, "second_code": {"method": "Our DFT code repeated the stable states in r²SCAN as single points on VASP's structures and spins, with its own PAW files and its own energies of the elements. It then searched each for a lower electronic state, with the spin free and the atoms held. The structures, the band edges, any change in a larger supercell and any hydrogen-like estimate are taken from the first calculation, so those aren't checked.", "levels_above_valence_band": {"(0/−1)": {"VASP_eV": 2.02, "dft_eV": 2.05, "difference_as_percent_of_the_gap": 1.2}}, "formation_energy_from_the_elements_in_mid_gap": {"VASP_eV": 2.42, "dft_eV": 2.47, "difference_as_percent": 2.1}, "search_by_charge": {"+2": "It found no state more than 0.05 eV lower.", "0": "It found no state more than 0.05 eV lower.", "−1": "It found no state more than 0.05 eV lower."}}}, "HSE06": {"method": {"name": "HSE06 supercell at one k-point, with the atoms relaxed from where r²SCAN left them after a search in PBEsol, and from the structures that were supplied afterwards, and corrected for its size, with r²SCAN's changes of energy in a larger supercell of 120 atoms", "program": "Our DFT code, after the semilocal runs in VASP 6.6.1, with our own scripts for the search, the relaxations and the size correction", "known_error": "As it's run here, against 9 measured levels of interstitials (all in Si or Ge), this method was 0.13 eV off on average, or 12% of the gap (28% at worst), where guessing mid-gap is 26% off. Any that it didn't find in the gap (2) count as at its edge. That missed our pass mark, since it lacked over a fifth of the levels. It gave no value for 1 more. The tests of the method as it's run here weren't blind: the calculation, and our rules for which values count, were refined after results on those cases had been seen, though nothing was fitted to them."}, "values": {"host_band_gap_eV": 2.03, "stable_charges": [0], "transition_levels": []}, "second_code": {"method": "For a random sample, VASP repeated this study in HSE06 with its own PAW files, from the same structures of r²SCAN's and those that were supplied, which it relaxed. It shares the host's gap, the step from the supercell's k-point to the valence-band top, the permittivity and r²SCAN's changes in a larger supercell. It tried only the spins that those structures had, and made no search for a lower state.", "formation_energy_from_the_elements_in_mid_gap": {"dft_eV": 3.08, "VASP_eV": 3.1, "difference_as_percent": 0.9}, "result": "Neither code has a settled deep level."}}, "DD-RSH-CAM": {"method": {"name": "DD-RSH-CAM supercell at one k-point, with the atoms relaxed from where r²SCAN left them after a search in PBEsol, and also from where the other hybrid did, and from the structures that were supplied afterwards, and corrected for its size, with r²SCAN's changes of energy in a larger supercell of 120 atoms", "program": "Our DFT code, after the semilocal runs in VASP 6.6.1, with our own scripts for the search, the relaxations and the size correction", "known_error": "As it's run here, against 9 measured levels of interstitials (all in Si or Ge), this method was 0.23 eV off on average, or 20% of the gap (54% at worst), and mostly too high, where guessing mid-gap is 26% off. Any that it didn't find in the gap (2) count as at its edge. That missed our pass mark, since it lacked over a fifth of the levels. It gave no value for 1 more. The tests of the method as it's run here weren't blind: the calculation, and our rules for which values count, were refined after results on those cases had been seen, though nothing was fitted to them."}, "values": {"host_band_gap_eV": 2.34, "stable_charges": null, "transition_levels": [{"charges": "+1/0", "above_valence_band_eV": null, "below_conduction_band_eV": null}]}, "second_code": {"method": "For a random sample, VASP repeated this study in DD-RSH-CAM with its own PAW files, from the same structures of r²SCAN's and those that were supplied, which it relaxed. It shares the host's gap, the step from the supercell's k-point to the valence-band top, the permittivity and r²SCAN's changes in a larger supercell. It tried only the spins that those structures had, and made no search for a lower state."}}}, "formation_energy_from_the_elements_in_mid_gap": {"about": "The guest comes from its element at 0 K, and any atom that it replaces returns to its own, so no compound limits their chemical potentials. The Fermi level is in the middle of HSE06's gap, and each method has its own lowest charge there. The elements have r²SCAN's structures and magnetic orders in each method, but for weak moments and moves worth under 0.05 eV, and any change that r²SCAN found in a larger supercell is added in each. Unless it's noted otherwise, the r²SCAN and rev-vdW-DF2 values are VASP's, shifted by our DFT code's difference from it on single points in r²SCAN. The HSE06 value comes from the same code and supercells as its levels, with no dispersion forces. The rev-vdW-DF2 value comes from single points in VASP on r²SCAN's structures and spins, at each charge within 0.5 eV of the lowest in r²SCAN. HSE06's and rev-vdW-DF2's formation energies haven't been checked against measurements.", "r²SCAN": {"program": "VASP, shifted towards our DFT code", "charge": 0, "energy_eV": 2.47}, "HSE06": {"program": "our DFT code", "charge": 0, "energy_eV": 3.08, "by_charge_with_fermi_level_at_valence_band_top_eV": {"0": 3.08}}, "rev-vdW-DF2": {"program": "VASP, shifted towards our DFT code", "charge": 0, "energy_eV": 2.35}, "agreement": {"on_the_sign": "they agree", "spread_eV": 0.73, "spread_as_percent_of_the_mean_size": 28}}, "explaining_quantities": {"about": "These are for the first supercell, and the charges that came out stable, except those whose energy is only an estimate. Each functional relaxes from the last one's structure, and stops once it's predicted to gain under 8 meV more (16 in r²SCAN, after its first step), so distances may be a few hundredths of an Å off its own minimum, or still the last one's. One k-point can split bonds that should be equal, by as much as 6% for a soft centre in a narrow gap, and so a splitting of that size doesn't show a real distortion. A guest's move off its site may be false too. Orbitals are Kohn–Sham ones at the supercell's one k-point, which misses the band edges, and count from that functional's own valence-band top with no correction for the cell's charge, so they aren't transition levels. The nearest atoms needn't all be bonded.", "host_band_edges_on_r²SCAN's_structure_with_the_mean_potentials_aligned": {"r²SCAN": {"valence_band_top_eV": 0.0, "conduction_band_bottom_eV": 0.79}, "HSE06": {"valence_band_top_eV": -0.82, "conduction_band_bottom_eV": 1.21}}, "host_static_permittivity_in_r²SCAN_principal_values": [9.2, 9.2, 9.2], "r²SCAN": {"moments_and_shares": "within VASP's atomic spheres", "by_charge": {"+2": {"is_settled": false, "nearest_atoms_Å": {"O": [1.25], "Cu": [1.88, 1.9, 1.91]}, "largest_move_of_a_host_atom_Å": 1.59, "the_cell's_moment_μB": 0, "highest_filled_orbital": {"eV": -0.24, "percent_on_the_guest": 0}, "lowest_empty_orbital": {"percent_on_the_guest": 5}}, "0": {"nearest_atoms_Å": {"O": [1.29, 1.3], "Cu": [1.94, 1.94]}, "largest_move_of_a_host_atom_Å": 2.52, "the_cell's_moment_μB": 0, "highest_filled_orbital": {"percent_on_the_guest": 0}, "lowest_empty_orbital": {"eV": 1.13, "percent_on_the_guest": 1}}, "-1": {"nearest_atoms_Å": {"O": [1.31], "Cu": [1.89, 1.89, 1.93]}, "largest_move_of_a_host_atom_Å": 2.06, "the_cell's_moment_μB": 1, "moment_on_the_guest_μB": 0.06, "highest_filled_orbital": {"eV": 0.56, "percent_on_the_guest": 5}, "lowest_empty_orbital": {"eV": 0.79, "percent_on_the_guest": 4}}}}, "HSE06": {"moments_and_shares": "Hirshfeld's and Voronoi's, in our DFT code", "by_charge": {"0": {"nearest_atoms_Å": {"O": [1.27, 1.28], "Cu": [1.94, 1.95]}, "largest_move_of_a_host_atom_Å": 2.52, "the_cell's_moment_μB": 0, "highest_filled_orbital": {"percent_on_the_guest": 0}, "lowest_empty_orbital": {"eV": 2.34, "percent_on_the_guest": 0}}}}, "DD-RSH-CAM": {"moments_and_shares": "Hirshfeld's and Voronoi's, in our DFT code", "by_charge": {"+1": {"is_settled": false, "nearest_atoms_Å": {"O": [1.2], "Cu": [1.91, 1.99, 1.99]}, "largest_move_of_a_host_atom_Å": 1.51, "the_cell's_moment_μB": 1, "moment_on_the_guest_μB": 0.07, "highest_filled_orbital": {"eV": 0.83, "percent_on_the_guest": 2}, "lowest_empty_orbital": {"eV": 2.2, "percent_on_the_guest": 23}}, "0": {"is_settled": false, "nearest_atoms_Å": {"O": [1.25, 1.26], "Cu": [1.96, 1.97]}, "largest_move_of_a_host_atom_Å": 2.54, "the_cell's_moment_μB": 0, "highest_filled_orbital": {"eV": -0.02, "percent_on_the_guest": 0}, "lowest_empty_orbital": {"eV": 2.82, "percent_on_the_guest": 1}}}}}, "structure": {"host": {"relaxed_in": "r²SCAN", "relaxed_by": "our DFT code", "origin_choice": 2, "cell": {"a": 4.247}, "sites": [["Cu", "4b", 0, 0, 0], ["O", "2a", 0.25, 0.25, 0.25]], "starting_structure": "a measured one from the Crystallography Open Database"}, "defect_in_r²SCAN": {"supercell_vectors_Å": [[0.0, -4.247, -8.493], [-8.493, 0.0, 4.247], [-4.247, 8.493, 0.0]], "the_16_nearest_atoms_from_the_guest_by_charge_Å": {"+2, not settled": [["O", -0.04, 0.86, 0.91], ["Cu", -1.21, -0.96, -1.08], ["Cu", 1.03, -1.59, 0.19], ["Cu", 1.04, 0.25, -1.58], ["Cu", -1.95, 0.82, 0.6], ["Cu", 1.09, 0.89, 2.97], ["Cu", 1.09, 3.09, 0.83], ["Cu", 3.19, 0.84, 0.78], ["O", 1.85, -2.28, 1.76], ["O", 1.78, 1.88, -2.25], ["O", 2.17, 1.93, 1.84], ["Cu", -1.28, -1.29, 3.0], ["Cu", -1.26, 3.03, -1.36], ["Cu", -1.24, -3.29, 0.77], ["Cu", 3.05, -1.4, -1.43], ["Cu", -3.37, -1.23, 0.77]], "0": [["O", -0.14, -0.91, 0.9], ["O", -1.13, 0.47, -0.45], ["Cu", 1.43, 1.25, 0.39], ["Cu", 1.39, -0.41, -1.3], ["Cu", -2.07, -1.17, 1.05], ["Cu", -1.57, 1.64, -1.75], ["Cu", 1.19, -0.67, 2.79], ["Cu", 1.15, -2.91, 0.77], ["O", 2.3, -1.78, 1.75], ["Cu", 3.28, -0.69, 0.63], ["Cu", -1.27, -2.89, -1.33], ["Cu", -1.3, 1.38, 2.88], ["O", 1.84, -1.81, -2.47], ["O", 1.96, 2.49, 1.69], ["O", -0.11, 0.28, 3.75], ["Cu", 3.12, 1.46, -1.53]], "-1": [["O", -0.01, -1.31, 0.02], ["Cu", -0.96, 1.3, 0.98], ["Cu", 0.96, 1.29, -1.01], ["Cu", -1.44, 0.24, -1.27], ["Cu", 1.47, 0.26, 1.24], ["Cu", 1.04, -2.74, -1.1], ["Cu", -1.13, -2.78, 1.12], ["Cu", -1.09, -0.33, 3.09], ["O", 2.08, -1.51, -2.08], ["Cu", 3.12, -0.28, -1.11], ["Cu", 1.08, -0.36, -3.15], ["Cu", -3.15, -0.32, 1.11], ["O", -2.13, -1.53, 2.1], ["O", 2.23, -1.32, 2.14], ["O", -2.16, -1.3, -2.25], ["Cu", 1.12, 1.93, 3.09]]}}}, "notes": {"on all the methods": ["Charges from +4 to −2 were calculated, in a supercell of 54 atoms whose images lie 9.5 Å apart. There, at one mean-value k-point, away from Γ, VASP relaxed 91 defect structures with PBEsol, and then, with r²SCAN, the best at each charge that the defect held. A relaxation stops, often at its first step in the second functional, once it is predicted to gain under 4 meV more in the first or 8 meV in the second (16 after its first step), and that gain is counted. One that runs out of steps may have up to 50 meV left. The size correction (after Kumagai and Oba) uses a static permittivity of 9.2. Of the structures in PBEsol, 60 began from random places, at charges of +2, +1, 0, −1 and −2, and six of these came to no usable end. Where PBEsol left other forms near the best there, the lowest few were relaxed in r²SCAN too. That stage, with its finds carried to nearby charges, lowered the first supercell's own state by 0.46 eV at 0, 0.62 eV at −1 and 0.62 eV at −2. Since the first supercell's size can decide between close structures, one more of them, at a charge of +1, was relaxed in r²SCAN in a larger one too. No clearly lower state came of that. After all that, one more structure was supplied, since other runs of ours suggested a lower state or a further stable charge. At 0 there was one that we had reached by relaxations, at this charge or others, from a structure that a separate search of ours by DFT had found for the same defect in another supercell. That one was relaxed in r²SCAN in the first supercell and, if it was sound there, in the larger one, which decides. That lowered r²SCAN's own state by 0.40 eV at 0. Each form that we had reached so was also tried in PBEsol at any nearby charge where it seemed promising, and only the best were supplied.", "But for what was supplied, only its likeliest places and some random ones were calculated, so a lower one may have been missed.", "A guest that takes a host atom's site, and leaves that atom between the others, can count as this defect too, but the search often misses such forms. The values aren't compared with those of the two as separate defects, which may cost less.", "Only the nearest neighbours are listed, so longer bonds may be left out.", "Every value leaves out spin–orbit coupling, which in r²SCAN narrows the host's gap by 0.09 eV (11%).", "The host was relaxed with its symmetry kept. On a coarser k-mesh that both codes took, VASP's gap with the supercell's PAW files differs from our DFT code's in HSE06 by +0.007 eV (+0.4%), and in DD-RSH-CAM by +0.018 eV (+0.8%).", "DD-RSH-CAM's share of exact exchange comes from the electronic permittivity in r²SCAN, and wasn't made self-consistent. Fitted to the screening in the random-phase approximation on r²SCAN's bands, its inverse range is 1.37 Å⁻¹.", "The search can still miss a lower structure. In 91 settled defects of a random sample, twelve further random starting structures at each charge that they held lowered the least energy at some Fermi level by over 0.1 eV in 11, in r²SCAN's first supercell. The median of those falls was 0.4 eV (17% of the gap), and the largest 1.9 eV. Counting unstable charges too, 27 of 424 states fell by over 0.1 eV. This record's values include no such further random structures.", "At a charge of 0, the stage with random starts replaced the search's earlier state, for a gain of under 0.5 eV. That earlier state didn't go on to any larger supercell or hybrid, where it could be the lower. ", "To scale any error here, 0.1 eV is 4.9% of this crystal's gap in HSE06. The tests and other runs of ours that the methods' notes cite mostly used earlier builds of the programs."], "on r²SCAN": ["Aligned by the mean electrostatic potential, HSE06's valence-band top lies 0.82 eV below r²SCAN's, and its conduction-band bottom 0.42 eV above r²SCAN's, whose gap is 0.79 eV with the supercell's settings. Unless it is said below, a deep level stays put while those edges move, so its depth changes by that edge's shift.", "With r²SCAN, VASP also relaxed the states that are stable or nearly so in a larger supercell, of 120 atoms whose images lie 12.7 Å apart, and corrected them likewise. That changed their energies by −0.14 eV at +2, −0.11 eV at +1, +0.07 eV at 0, +0.05 eV at −1 and +0.07 eV at −2. The results include those changes, while the structures and the relaxation that follows a capture are the first cell's. Any other charge takes the change of the nearest one that was repeated. Counting from the valence-band top, the first cell alone gave (+2/0) at 0.27 eV. Not all of that is settled. A still larger cell might move (+2/0) by up to as much again, either way.", "At a charge of +2, it has 1 O at 1.25 Å, and one O atom has moved 1.6 Å off its site. At a charge of 0, it has 2 O at 1.30 Å, and one O atom has moved 2.5 Å towards it. At a charge of −1, with one unpaired electron and 47% of the atoms' spin on one O, four Cu and one C, it has 1 O at 1.31 Å, and one O atom has moved 2.1 Å off its site.", "At a charge of +2 the defect can capture an electron from the conduction-band bottom, which frees 1.63 eV. Its luminescence isn't settled, since its level (+2/+1) turns on whether one of its orbitals moves with a band edge, which is in doubt, so these numbers are only for information. The atoms then move, by 2.1 amu^½ Å in mass-weighted distance, and give 0.12 eV to phonons, so the emission peaks at 1.50 eV. Of that relaxation, 0.02 eV is the correction for the cell's size, mostly for the ions' polarisation beyond it. The motion and its forces are only those within the cell. By the forces that set off that motion, the phonons' mean energy is 48 meV, and so the Huang–Rhys factor is 2.6. That makes the band 0.18 eV wide at half its height in the cold, and 0.21 eV at 300 K. The two states' parabolas cross 4.5 eV up, which is the classical barrier to capture without light. Any error in HSE06's gap passes into these energies. This capture is at the level (+2/+1), 0.41 eV above the valence-band top and 1.63 eV below the conduction-band bottom. That isn't among the levels above, since the state at a charge of +1 misses being stable by 0.04 eV where it comes nearest. In that state, with one unpaired electron and 58% of the atoms' spin on four Cu and one O, it has 1 O at 1.27 Å, and one O atom has moved 1.6 Å off its site.", "At a charge of 0 and −2 at least one starting structure didn't settle, or moved atoms too far out for this cell, and is left out.", "The energy at a charge of +2 turns on whether one of its orbitals shifts with a band edge from r²SCAN to HSE06, so neither that nor its levels are settled. Whether a charge more positive than 0 is stable isn't known, since that turns on an energy that this method can't give.", "These numbers aren't settled, and are only for information. With the Fermi level at the valence-band top, the formation energy came out at 1.72 eV at a charge of +2 and 2.13 eV at +1. Counted from the valence-band top, the runs put the level (+2/0) at 0.37 eV.", "At a charge of −2, where it isn't stable, the last carriers may be the band's own, which only so small a cell holds near the defect. The level (0/−1) lies inside r²SCAN's own conduction band, and would leave the gap if it moved with that edge to HSE06's. The level (0/−1) lies so near the conduction-band bottom that the charge −1 may not be stable.", "The formation energies count from the elements at 0 K, and not from a real growth, since a compound that limits that is held out so that predictions can be checked on it. So they don't tell how readily the defect forms, and may be below zero.", "At a charge of +2 it has in effect taken one O's site in the first supercell, so the atom without a site is the host's."], "on HSE06": ["Our DFT code then relaxed the perfect cell and seven of the defect's structures in HSE06, on the same lattice. The perfect cell's atoms moved by up to 0.01 Å, which gained 0.01 eV, and the defect's structures were given the same moves beforehand. The valence-band top is the perfect cell's highest level, moved by HSE06's step from its k-point to the true top, and the gap of 2.0 eV is HSE06's by our DFT code.", "At each structure's end our DFT code searched for a lower electronic state, with the net spin free. The atoms were held in that search, so it can miss a state that is lower only once they have moved. For the states that count it found none more than 0.03 eV lower.", "Last, this hybrid relaxed the defect straight from each supplied structure. At 0 that gave the state that counts, whose gain on relaxing is from there.", "With r²SCAN, VASP also relaxed the states that are stable or nearly so in a larger supercell, of 120 atoms whose images lie 12.7 Å apart, and corrected them likewise. That changed their energies by −0.14 eV at +2, −0.11 eV at +1, +0.07 eV at 0, +0.05 eV at −1 and +0.07 eV at −2. HSE06 wasn't run in that cell, and its energies at those charges are given the same changes. A still larger cell might move a level by up to as much again, either way. Any other charge takes the change of the nearest one that was repeated.", "The defect is neutral at every Fermi level, with no level found in the gap. No positive state was found to be stable in the gap (though the crossing (+1/0) lies only 0.25 eV inside the valence band). No negative state was found to be stable in the gap (though the crossing (0/−1) lies only 0.22 eV inside the conduction band).", "Counting from the valence-band top, the study from r²SCAN's energies, in the same gap, has (+2/0) at 0.37 eV; (0/−1) at 2.02 eV. Not all of that study's levels are settled.", "At a charge of 0, it has 2 O at 1.28 Å, and one O atom has moved 2.5 Å towards it.", "At a charge of −2 it can rearrange, but the best such structure that was found misses being stable by 0.35 eV where it comes nearest: it has 1 O at 1.33 Å, and one O atom has moved 1.9 Å off its site.", "The defect's own relaxation in HSE06 gained 0.16 eV at +2, 0.14 eV at +1, 0.13 eV at 0, 0.19 eV at −1 and 0.19 eV at −2.", "At a charge of 0 and −2 at least one starting structure didn't settle, or moved atoms too far out for this cell, and is left out."], "on DD-RSH-CAM": ["Our DFT code then relaxed the perfect cell and eight of the defect's structures in DD-RSH-CAM, on the same lattice. The perfect cell's atoms moved by up to 0.01 Å, which gained 0.01 eV, and the defect's structures were given the same moves beforehand. The valence-band top is the perfect cell's highest level, moved by DD-RSH-CAM's step from its k-point to the true top, and the gap of 2.3 eV is DD-RSH-CAM's by our DFT code. DD-RSH-CAM's share of exact exchange falls from 100% at short range to 12% at long range, which is the inverse of the crystal's electronic permittivity, and is half way between at 0.3 Å. In our tests DD-RSH-CAM gives Cu₂O its measured gap, but makes those of CuCl, CuBr and CuI 0.5 to 0.8 eV too wide.", "At each structure's end our DFT code searched for a lower electronic state, with the net spin held, since that search didn't finish in the perfect cell. The atoms were held in that search, so it can miss a state that is lower only once they have moved. For the states that count it found none more than 0.03 eV lower.", "At a charge of −1 the defect was also relaxed from the structure and spin that it has in HSE06, which gave no clearly lower state that it holds tightly. Last, this hybrid relaxed the defect straight from each supplied structure. At 0 that gave the state that counts, whose gain on relaxing is from there.", "With r²SCAN, VASP also relaxed the states that are stable or nearly so in a larger supercell, of 120 atoms whose images lie 12.7 Å apart, and corrected them likewise. That changed their energies by −0.14 eV at +2, −0.11 eV at +1, +0.07 eV at 0, +0.05 eV at −1 and +0.07 eV at −2. DD-RSH-CAM wasn't run in that cell, and its energies at those charges are given the same changes. A still larger cell might move a level by up to as much again, either way. Any other charge takes the change of the nearest one that was repeated.", "As the Fermi level rises through the gap, the defect's charge seems to go from +1 to 0. (+1/0) isn't settled, and came out 0.57 eV above the valence-band top and 1.77 eV below the conduction-band bottom. No negative state was found to be stable in the gap (though the crossing (0/−1) lies only 0.41 eV inside the conduction band).", "Counting from the valence-band top, the study from r²SCAN's energies, in HSE06's gap of 2.0 eV, has (+2/0) at 0.37 eV; (0/−1) at 2.02 eV. That puts (+2/0) 1.66 eV and (0/−1) 0.01 eV below HSE06's conduction-band bottom. Not all of that study's levels are settled.", "At a charge of +1, with one unpaired electron, it has 1 O at 1.20 Å, and one O atom has moved 1.5 Å off its site. At a charge of 0, it has 2 O at 1.26 Å, and one O atom has moved 2.5 Å towards it.", "The defect's own relaxation in DD-RSH-CAM gained 0.44 eV at +2, 0.36 eV at +1, 0.35 eV at 0, 0.56 eV at −1 and 0.38 eV at −2.", "The following capture's numbers are only for information, and aren't settled, since its level isn't. At a charge of +1 the defect can capture an electron from the conduction-band bottom, which frees 1.77 eV. An atom moves by 1.5 Å or more, even to the nearest copy of the final structure. Any error in DD-RSH-CAM's gap passes into these energies. So this capture's relaxation may include a step from one well to another, which one pair of parabolas doesn't describe, and no phonon energy, Huang–Rhys factor, barrier or width is given.", "At a charge of 0 and −2 at least one starting structure didn't settle, or moved atoms too far out for this cell, and is left out. ", "At a charge of +1 it has in effect taken one O's site in the first supercell, so the atom without a site is the host's."]}, "run_times": ["HSE06 single point, with a search for lower states, in our DFT code (54 atoms): 524 s on 8 vCPUs (Intel Xeon).", "HSE06 relaxation, with a search for lower states, in our DFT code, 8 runs (54 to 55 atoms): 206 to 2,925 s each on 8 vCPUs (AMD EPYC, Intel Xeon).", "HSE06 band edges of the host in our DFT code (6 atoms): 7 s on 16 vCPUs (AMD EPYC).", "DD-RSH-CAM single point, with a search for lower states, in our DFT code (54 atoms): 2,464 s on 8 vCPUs (Intel Xeon).", "DD-RSH-CAM relaxation, with a search for lower states, in our DFT code, 9 runs (54 to 55 atoms): 358 to 7,646 s each on 8 vCPUs (AMD EPYC, Intel Xeon).", "DD-RSH-CAM band edges of the host in our DFT code (6 atoms): 8 s on 16 vCPUs (AMD EPYC).", "HSE06 relaxation, with a search for lower states, in our DFT code (55 atoms): 17 s on one H100.", "DD-RSH-CAM relaxation, with a search for lower states, in our DFT code, 2 runs (55 atoms): 16 s each on one H100.", "DD-RSH-CAM single point, with a search for lower states, in our DFT code (55 atoms): 14 s on one H100.", "HSE06 single point of a reference in our DFT code (4 atoms): 24 s on 8 vCPUs (AMD EPYC).", "r²SCAN single point, with a search for lower states, in our DFT code, 4 runs (54 to 55 atoms): 30 to 130 s each on 8 vCPUs (AMD EPYC, Intel Xeon).", "r²SCAN single point of a reference in our DFT code (4 atoms): 4 s on 8 vCPUs (AMD EPYC)."]}